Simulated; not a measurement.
{"formula": "Ag2In2Se3S", "space_group": "C2", "property": "Seebeck coefficient against doping and temperature", "of": {"carriers": "electrons"}, "method": {"name": "Boltzmann equation at a constant relaxation time, on r²SCAN's bands with spin–orbit coupling and without rVV10", "program": "The DFT code and BoltzTraP2 26.3.1", "known_error": "In our tests on 18 doped crystals with gaps under 1 eV in r²SCAN, it missed 76 measured coefficients by 24 μV/K in the median, and nine in ten by under 100."}, "notes": ["BoltzTraP2 interpolated the bands from 298 k-points that symmetry leaves distinct, and misses further points near the edges by about 1 meV.", "Each mass is that of one parabolic band with as many electrons and the same conductivity or Seebeck coefficient. Those are of the electrons alone, and count the undoped crystal's own among them.", "The values without an axis are for grains of all orientations side by side. In so low a symmetry the axes are the conductivity's principal ones, which are found anew at each doping and temperature.", "While one sign of carrier conducts, the coefficient depends on how the relaxation time changes with energy, and not on its length. The second set of values has scattering in proportion to the density of states, which in doped crystals missed measurements by more, nearly always falling short, and sometimes had the wrong sign.", "The highest power factor is sought among the dopings of 10¹⁷ to 10²¹ per cm³ that give the coefficient the carriers' own sign, and leave the Fermi level within 0.5 eV of the gap.", "Doping only moves the Fermi level in the static crystal's bands, which is crude at 10²¹ per cm³. Phonon drag and polarons are left out, and whether the crystal can be so doped or so heated isn't calculated.", "The remaining notes are on the crystal's structure and ground state.", "r²SCAN+rVV10 puts Cu's and Ag's filled d levels too high, so such a compound's gap is typically 0.6 to 1.1 eV too narrow, and can close."], "caution": "Some of these results are doubtful; see the notes after them.", "structure": {"cell": {"a": 13.032, "b": 6.131, "c": 5.966, "beta": 117.44}, "sites": [["Ag", "4c", 0.1118, 0, 0.8065], ["In", "4c", 0.1266, 0.5084, 0.3721], ["Se", "2a", 0, 0.7637, 0], ["Se", "4c", 0.2403, 0.2386, 0.2365], ["S", "2b", 0, 0.292, 0.5]], "relaxed_in": "r²SCAN+rVV10", "starting_structure": "a calculated one, made by putting other elements into a structure from the Materials Project or the Crystallography Open Database and relaxing it with the learned potential PET-OMat"}, "values": {"net_doping_per_cm3": [1e+18, 1e+19, 1e+20, 1e+21], "seebeck_coefficient_microvolt_per_K": {"300 K": [-208, -71, -23, null], "600 K": [-300, -132, -45, null], "900 K": [-312, -181, -68, null]}, "seebeck_coefficient_with_scattering_by_density_of_states_microvolt_per_K": {"300 K": [-154, -33, -2, null], "600 K": [-236, -74, -5, null], "900 K": [-269, -112, -11, null]}, "seebeck_coefficient_by_axis_microvolt_per_K": {"best conducting": {"300 K": [-207, -70, -22, null], "600 K": [-299, -130, -44, null], "900 K": [-306, -179, -66, null]}, "second": {"300 K": [-208, -72, -23, null], "600 K": [-302, -134, -46, null], "900 K": [-314, -182, -69, null]}, "third": {"300 K": [-209, -71, -23, null], "600 K": [-301, -132, -45, null], "900 K": [-317, -181, -68, null]}}, "conductivity_over_relaxation_time_1e18_per_ohm_m_s": {"300 K": [0.25, 2.1, 12, null], "600 K": [0.22, 1.9, 12, null], "900 K": [0.25, 1.8, 12, null]}, "conductivity_over_relaxation_time_by_axis_1e18_per_ohm_m_s": {"best conducting": {"300 K": [0.28, 2.3, 13, null], "600 K": [0.25, 2.2, 13, null], "900 K": [0.28, 2.0, 13, null]}, "second": {"300 K": [0.23, 1.9, 12, null], "600 K": [0.2, 1.8, 12, null], "900 K": [0.23, 1.7, 11, null]}, "third": {"300 K": [0.23, 1.9, 11, null], "600 K": [0.2, 1.8, 11, null], "900 K": [0.23, 1.6, 11, null]}}, "undoped_seebeck_coefficient_microvolt_per_K": {"600 K": -404, "900 K": -281}, "undoped_seebeck_coefficient_with_scattering_by_density_of_states_microvolt_per_K": {"600 K": -514, "900 K": -329}, "undoped_seebeck_coefficient_by_axis_microvolt_per_K": {"best conducting": {"600 K": -363, "900 K": -264}, "second": {"600 K": -415, "900 K": -284}, "third": {"600 K": -444, "900 K": -299}}, "undoped_conductivity_over_relaxation_time_1e18_per_ohm_m_s": {"600 K": 0.0086, "900 K": 0.13}, "undoped_conductivity_over_relaxation_time_by_axis_1e18_per_ohm_m_s": {"best conducting": {"600 K": 0.01, "900 K": 0.15}, "second": {"600 K": 0.008, "900 K": 0.12}, "third": {"600 K": 0.0078, "900 K": 0.12}}, "undoped_carriers_of_each_sign_per_cm3": {"600 K": 3.4e+16, "900 K": 6e+17}, "fermi_level_above_the_conduction_band_bottom_eV": {"300 K": [0.01, 0.14, 0.49, null], "600 K": [-0.04, 0.12, 0.48, null], "900 K": [-0.11, 0.08, 0.46, null]}, "conductivity_mass_in_electron_masses": {"300 K": [0.11, 0.14, 0.23, null], "600 K": [0.13, 0.15, 0.24, null], "900 K": [0.15, 0.16, 0.24, null]}, "seebeck_mass_in_electron_masses": {"300 K": [0.1, 0.11, 0.16, null], "600 K": [0.11, 0.12, 0.16, null], "900 K": [0.12, 0.13, 0.17, null]}, "highest_power_factor_over_relaxation_time_1e10_W_per_m_K2_s": {"300 K": 1.2, "600 K": 3.3, "900 K": 6.1}, "doping_at_that_power_factor_per_cm3": {"300 K": 3e+18, "600 K": 1e+19, "900 K": 2e+19}, "seebeck_coefficient_at_that_power_factor_microvolt_per_K": {"300 K": -133, "600 K": -132, "900 K": -129}, "gap_of_these_bands_eV": 0.61}, "ground_state": {"method": "r²SCAN+rVV10", "program": "dft", "energy_above_hull_meV_per_atom": 2, "magnetic_order": "none"}, "notes_on_the_results": {"notes": ["The undoped crystal's own electrons and holes change the coefficient by 10 μV/K or more up to 10¹⁸ per cm³ at 900 K, and the second set's often at heavier doping and lower temperature too. Those values hang on the gap, and on giving electrons and holes the same relaxation time. r²SCAN usually makes a gap too narrow. HSE06 gives these bands a gap of 1.15 eV.", "The bands have a gap of 0.61 eV, against a gap of 0.64 eV without spin–orbit coupling.", "Within 0.3 eV of their bottom, the conduction bands have minima at Γ (one valley).", "The undoped values hang on the gap, and the coefficient above all on the assumption that electrons and holes have the same relaxation time. At 600 K they hold only for a perfect crystal, since a real one's defects can outnumber so few carriers. At 300 K the gap is too wide for the sums to give them.", "A null Seebeck coefficient at one doping is where the Fermi level would lie over 0.5 eV beyond the gap, which wasn't calculated."]}, "run_times": {"this_property": ["r²SCAN single point, 2 runs (8 atoms): 6 s (50 k-points) and 24 s (200 k-points) on 4 vCPUs (AMD EPYC).", "r²SCAN single point with band energies (8 atoms, 135 k-points, bands at 179 k-points): 15 s on 16 vCPUs (AMD EPYC).", "r²SCAN single point with band energies (8 atoms, 135 k-points, bands at 5 k-points): 18 s on 4 vCPUs (AMD EPYC).", "r²SCAN+SOC single point with band energies, 4 runs (8 atoms, 96 k-points): from 23 s (bands at 40 k-points) to 61 s (bands at 119 k-points) on 16 vCPUs (AMD EPYC), summing to 2.6 min.", "BoltzTraP2, band interpolation and Boltzmann transport (8 atoms, 10 bands, 298 irreducible k-points): 19 s on 4 vCPUs (AMD EPYC).", "BoltzTraP2, band interpolation and search for valleys (8 atoms, 10 bands, 298 irreducible k-points): 15 s on 4 vCPUs (AMD EPYC).", "Together these used 51 vCPU-minutes."]}}